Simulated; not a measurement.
{"formula": "C6H6N4O4", "space_group": "P-1", "property": "band gap", "method": {"name": "HSE06, without phonons or spin–orbit coupling, but for the values that name the coupling", "program": "dft", "known_error": ""}, "notes": ["HSE06's band edges were sought on its k-mesh, at points where the ground state's bands lie at or near their edges, and where its own levels pointed to a narrower gap. So a place that symmetry doesn't fix is usually taken from those bands, and is only rough.", "Coordinates of k are in the reciprocal axes of the conventional cell."], "structure": {"cell": {"a": 6.764, "b": 7.097, "c": 9.027, "alpha": 67.75, "beta": 87.94, "gamma": 62.58}, "sites": [["C", "2i", 0.2337, 0.136, 0.4683], ["C", "2i", 0.2351, 0.138, 0.3133], ["C", "2i", 0.2505, 0.3077, 0.1767], ["C", "2i", 0.2553, 0.3192, 0.4871], ["C", "2i", 0.2541, 0.4964, 0.1999], ["C", "2i", 0.2607, 0.4941, 0.3531], ["H", "2i", 0.2092, 0.8399, 0.5729], ["H", "2i", 0.2293, 0.9555, 0.7065], ["H", "2i", 0.2219, 0.0011, 0.2958], ["H", "2i", 0.2665, 0.1489, 0.0265], ["H", "2i", 0.2694, 0.4112, 0.9352], ["H", "2i", 0.2702, 0.6332, 0.3684], ["O", "2i", 0.2425, 0.8506, 0.1002], ["O", "2i", 0.2518, 0.6972, 0.9313], ["O", "2i", 0.265, 0.1762, 0.7622], ["O", "2i", 0.2911, 0.4906, 0.6488], ["N", "2i", 0.2113, 0.9709, 0.5912], ["N", "2i", 0.2498, 0.6914, 0.0706], ["N", "2i", 0.2606, 0.2892, 0.035], ["N", "2i", 0.2711, 0.3294, 0.6399]], "relaxed_in": "r²SCAN+rVV10", "starting_structure": "a measured one from the Crystallography Open Database"}, "values": {"band_gap_eV": 2.37, "gap_type": "indirect, but nearly direct", "valence_top_at": "near k = (−0.22, 0.28, 0.58)", "conduction_bottom_at": "near k = (−0.16, 0.31, 0.38)", "least_direct_gap_eV": 2.38, "least_direct_gap_at": "zone-boundary point k = (0, 0.5, 0.5)", "band_gap_with_spin_orbit_eV": 2.37}, "ground_state": {"method": "r²SCAN+rVV10", "program": "dft", "energy_above_hull_meV_per_atom": 444, "band_gap_eV": 1.63, "magnetic_order": "none"}, "notes_on_the_results": {"notes": ["At their nearest, the two edges' k-points lie 0.17 Å⁻¹ apart.", "Spin–orbit coupling doesn't change the gap in r²SCAN on this structure, and so is taken not to change HSE06's.", "The remaining notes are on the crystal's structure and ground state.", "Its volume ends 7% smaller than in the measured structure from which it began. The calculation leaves out thermal and zero-point expansion."]}, "run_times": {"this_property": ["HSE06 single point with band energies (40 atoms, 32 k-points, bands at 2 k-points): 29 s on 16 vCPUs (AMD EPYC).", "r²SCAN single point, 2 runs (40 atoms): 7 s (32 k-points) and 12 s (120 k-points) on 16 vCPUs (AMD EPYC).", "r²SCAN single point with band energies, 2 runs (40 atoms, 32 k-points): 7 s (bands at 38 k-points) and 12 s (bands at 106 k-points) on 16 vCPUs (AMD EPYC).", "r²SCAN+SOC single point with band energies (40 atoms, 32 k-points, with a search for the band edges over many further k-points): 17 s on 16 vCPUs (AMD EPYC).", "Together these used 22 vCPU-minutes.", "Of these, the runs added for a study of the band edges with spin–orbit coupling (methods run: r²SCAN, r²SCAN+SOC) used 15 vCPU-minutes.", "A calculation may also rest on runs that weren't added for it."]}}